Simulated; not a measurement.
{"step": "RhF* → Rh* + F*", "face": "Rh(111)", "about": "Part of a network of reactions for the thermal atomic layer deposition of Rh on itself. The slab was cut from the crystal at rev-vdW-DF2's lattice (a = 3.811 Å), and is 6.6 Å thick, with its lowest 50% of atoms held. In rev-vdW-DF2's tests of this slab with Cl, CO and an adatom, a finer k-mesh than the energies' moved an energy of adsorption by up to 0.01 eV (0.6%), a wider cell (where the site was the same) by 0.04 eV (2.1%), and more held layers by 0.06 eV (3.0%), where the percentages are of those energies' mean size. The clean slab has no moment in rev-vdW-DF2, but r²SCAN+rVV10 has a magnetic state that is 3 meV an atom lower, which isn't used.", "method": "Plane-wave PAW DFT in our DFT code. rev-vdW-DF2 made the structures and vibrations, from starts that learned potentials proposed, and r²SCAN+rVV10, optB88-vdW and RPBE are single points on those structures. optB88-vdW is close kin to rev-vdW-DF2, so their agreement shows little, and RPBE has no dispersion, so it binds large fragments too weakly. A star marks what is adsorbed. Each fragment is alone in its cell on a clean face, where a film that grows is crowded and rough. Energies are electronic, with no zero-point energy unless they say so. The slab is Rh64, with its lowest 32 atoms held, in a cell of 1.01 nm² by 22.5 Å, with a dipole correction. Its k-mesh is 2×2 shifted for structures and 3×3 shifted for energies, which are extrapolated from a Gaussian smearing of 0.2 eV. Each energy had a search for lower electronic states. rev-vdW-DF2's also tested for a magnet, and the other methods have spin only where it found one. Wavenumbers are with the slab held still, so by the reduced mass the stretch of a bond to one of its atoms is too low, by up to about half where that atom is much the lighter. Reactants and products are each at their lowest found, and apart, from runs that aren't among those timed here. Atoms count as bonded within 1.22 times the sum of their covalent radii plus 0.1 Å, and hollows of different stacking aren't told apart.", "search": "The learned potential PET-MAD began 18 scans and 40 guesses with the bonds half made, and refined the lowest, which it also tried at 24 other places. Another learned potential climbed from 32 copies of the lowest tops. DFT tried 4 of the lowest paths, and a lower one may exist. Moves between sites and conformers are taken to be faster than the step. One calculator jumped between all these structures, which is the likely cause of any warning on its trajectory's energy.", "known_errors": ["Against 15 barriers of small molecules on Ru, Rh, Ir and NiAl, derived from measurements (three are those of functionals that match molecular beams, one of them RPBE), the mean absolute error was 0.41 eV (46% of the mean size) in rev-vdW-DF2, 0.50 (55%) in r²SCAN+rVV10, 0.35 (39%) in optB88-vdW and 0.16 (18%) in RPBE. On average rev-vdW-DF2 put the 7 from the gas 0.56 eV (77%) too low, the 5 splittings on the surface 0.29 eV (31%) too low and the 3 recombinations 0.28 eV (22%) too high. In rev-vdW-DF2, 29 differences between them of over 0.2 eV (0.87 on average) were 58% off, and 86% had the right sign. So rev-vdW-DF2 missed our pass mark (0.2 eV and 25%, with differences under 50% off and 85% right in sign). RPBE met it. Trends between faces are barely tested. No measured case had a halogen, a precursor or a large ligand, or was on Mo or a silicide.", "In all 26 whole reactions that were checked against tabulated enthalpies (of metal halides, carbonyls and RuO₄), all four methods put the way from the gaseous precursor to the film too far uphill, by a mean 1.6 to 1.9 eV a molecule (47% to 57% of the mean size). Their spread doesn't show this error, and how it's shared among the steps is unknown.", "A random 162 steps were searched again on PET-MAD alone, about three times as hard and from another seed. In rev-vdW-DF2 its top was over 0.1 eV lower (about 14% of a typical barrier) in 24, and that much higher in 11. Only 10 of the lower ones were converged saddles that lead to the products, and those were at most 0.5 eV lower.", "As a test of the program alone, VASP made r²SCAN+rVV10 single points on the same structures for 1099 steps of smaller fragments without spin. Its barriers differed from our DFT code's by a mean 0.004 eV (0.6% of their mean size), and by at most 0.03."], "outcome": "The top is a saddle that was converged on DFT's forces, with a negative curvature along its mode. DFT relaxations from its two sides gave the structures before and after it. Those could stop at 0.05 eV/Å, so either may be a shelf and no true minimum.", "top_above_the_reactants_eV": {"rev-vdW-DF2": 0.75, "r²SCAN+rVV10": 0.7, "optB88-vdW": 0.69, "RPBE": 0.83, "range": "0.14 eV, 19% of their mean size (0.06 eV without RPBE)"}, "reaction_energy_eV": {"rev-vdW-DF2": 0.64, "r²SCAN+rVV10": 0.53, "optB88-vdW": 0.6, "RPBE": 0.81, "range": "0.28 eV, 43% of their mean size (0.11 eV without RPBE)", "signs": "agree"}, "rates": {"about": "By transition-state theory, at kT/h over the highest in free energy of the top and the two sides, with no tunnelling, diffusion or count of equivalent paths. Where two fragments meet, a constant is per site, and is to be multiplied by both coverages. The adsorbate's atoms vibrate harmonically on a rigid slab, with imaginary modes and those under 50 cm⁻¹ raised to that, which understates the entropy of what is loosely bound.", "°C": [200, 300, 400], "forward": {"rev-vdW-DF2_zero_point_change_to_the_top_eV": -0.02, "rev-vdW-DF2_prefactor_over_the_top_at_300_°C_per_s": "3.2e+12", "log10_rate_constant_per_s": {"rev-vdW-DF2": [4.7, 6.1, 7.0], "r²SCAN+rVV10": [5.2, 6.5, 7.4], "optB88-vdW": [5.3, 6.6, 7.5], "RPBE": [3.8, 5.3, 6.4], "range": [1.5, 1.3, 1.1], "range_without_RPBE": [0.6, 0.5, 0.5]}}, "backward": {"rev-vdW-DF2_zero_point_change_to_the_top_eV": -0.01, "rev-vdW-DF2_prefactor_over_the_top_at_300_°C_per_s": "5.5e+12", "log10_rate_constant_per_s": {"rev-vdW-DF2": [11.6, 11.8, 12.0], "r²SCAN+rVV10": [10.9, 11.3, 11.5], "optB88-vdW": [11.8, 12.0, 12.1], "RPBE": [12.5, 12.6, 12.6], "range": [1.6, 1.3, 1.1], "range_without_RPBE": [0.9, 0.7, 0.6]}}}, "in_rev-vdW-DF2": {"apart": {"RhF*": "Rh to 3 Rh", "Rh*": "Rh to 3 Rh", "F*": "F to 3 Rh"}, "along_the_path": {"before": {"eV_against_the_top_on_the_structures_mesh": -0.22, "parting_Rh1–F2_Å": 2.14, "bonded": "Rh to 3 Rh; F to 1 Rh"}, "top": {"eV_against_the_top_on_the_structures_mesh": 0.0, "parting_Rh1–F2_Å": 3.62, "bonded": "Rh to 3 Rh; F to 1 Rh"}, "after": {"eV_against_the_top_on_the_structures_mesh": -0.12, "parting_Rh1–F2_Å": 4.2, "bonded": "Rh to 3 Rh; F to 3 Rh"}}, "at_the_top": {"bonds_to_the_slab_Å": {"Rh1–Rh(s)": [2.46, 2.46, 2.47], "F2–Rh(s)": [2.0]}, "bader_charge_e": -0.55, "bader_charges_e": {"Rh1": 0.06, "F2": -0.61}, "work_function_eV": {"clean": 5.43, "with_it": 5.31}, "d_band_centre_of_the_bonded_atoms_when_clean_eV": -1.77, "largest_move_of_a_slab_atom_Å": 0.11, "wavenumbers_cm-1": "78i 39 87 95 187 421", "structure_Å": "Rh1 0.00 0.00 1.88; F2 -3.40 1.26 1.90; Rh(s) -1.42 -0.80 0.03; Rh(s) -0.02 1.65 0.04; Rh(s) 1.41 -0.80 0.04; Rh(s) -2.74 1.59 0.05"}}, "run_times": ["a search for a fragment's poses with the learned potential PET-MAD (66 atoms): 134 s on 16 vCPUs (AMD EPYC).", "a search for a step's saddles with the learned potential PET-MAD (66 atoms): 620 s on 16 vCPUs (AMD EPYC).", "rev-vdW-DF2 search for a saddle and its ends in our DFT code, with the learned potential PET-MAD choosing the steps, 2 runs (66 atoms): 609 to 717 s each on 16 vCPUs (AMD EPYC).", "rev-vdW-DF2 relaxation of a slab in our DFT code (64 atoms): 27 s on 16 vCPUs (AMD EPYC).", "rev-vdW-DF2 single point on a slab in our DFT code, with a search for lower electronic states, 3 runs (64 to 66 atoms): 21 to 396 s each on 16 vCPUs (AMD EPYC).", "r²SCAN+rVV10 single point on a slab in our DFT code, with a search for lower electronic states, 2 runs (64 to 66 atoms): 103 to 171 s each on 16 vCPUs (AMD EPYC).", "optB88-vdW single point on a slab in our DFT code, with a search for lower electronic states, 2 runs (64 to 66 atoms): 43 to 64 s each on 16 vCPUs (AMD EPYC).", "RPBE single point on a slab in our DFT code, with a search for lower electronic states, 2 runs (64 to 66 atoms): 26 to 42 s each on 16 vCPUs (AMD EPYC).", "searches for saddles and their ends with a learned potential, and not DFT (66 atoms): 4 s on one shared H100.", "rev-vdW-DF2 force constants of an adsorbate by finite differences in our DFT code (66 atoms): 199 s on 16 vCPUs (AMD EPYC)."]}